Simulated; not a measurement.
{"formula": "NaIn5Br6", "space_group": "C2/m", "property": "relaxed structure and formation energy", "method": {"name": "r²SCAN+rVV10", "program": "dft"}, "notes": ["A learned potential took the relaxation's first steps, and DFT finished it. No distortion of lower symmetry was looked for, except any that an order of spins or orbitals brings, so the crystal may be unstable against one.", "The hull is built from a list of measured and predicted phases of these elements, in the same method. Most of those were relaxed by a learned potential and then loosely by DFT, which in a few left the potential's cell as it was.", "A label such as In1 counts that element's sites, in the structure's order.", "The formation energy is relative to bcc Na, fcc In and solid Br₂.", "Our list of phases has no other structure of this formula, so none was compared.", "The gap of a halide in r²SCAN+rVV10 is typically 25 to 35% too narrow, by our tests."], "caution": "Some of these results are doubtful; see the notes after them.", "structure": {"cell": {"a": 8.271, "b": 11.753, "c": 7.918, "beta": 101.97}, "sites": [["Na", "2a", 0, 0, 0], ["In", "2d", 0, 0.5, 0.5], ["In", "4g", 0, 0.3561, 0], ["In", "4h", 0, 0.1981, 0.5], ["Br", "4i", 0.1916, 0, 0.6933], ["Br", "8j", 0.205, 0.1659, 0.2048]], "relaxed_in": "r²SCAN+rVV10", "before_relaxation": {"source": "a calculated one from the Alexandria database", "space_group": "C2/m", "cell": {"a": 8.107, "b": 13.889, "c": 8.038, "beta": 109.26}, "sites": [["Na", "2a", 0, 0, 0], ["In", "2d", 0, 0.5, 0.5], ["In", "4g", 0, 0.3319, 0], ["In", "4h", 0, 0.1668, 0.5], ["Br", "4i", 0.2277, 0, 0.7473], ["Br", "8j", 0.2306, 0.1547, 0.2309]]}}, "values": {"formation_energy_eV_per_atom": -0.867, "energy_above_hull_meV_per_atom": 50, "cohesive_energy_eV_per_atom": 2.81, "band_gap_eV": 1.2, "gap_is_direct": false, "least_direct_gap_eV": 1.28, "density_g_per_cm3": 4.75, "volume_Å3_per_atom": 31.37, "magnetic_order": "none", "dimensions_of_bonding": 3, "is_polar": false, "nearest_neighbours_Å": {"Na–Br": 2.86, "In–Br": 3.04}, "neighbours": {"Na": "6 Br (4 at 2.86 and 2 at 3.16 Å) [NaBr₆ octahedron, uneven bonds, angles 84 to 96°]", "In1": "6 Br (2 at 3.23 and 4 at 3.59 Å) and 2 In at 3.55 Å", "In2": "6 Br (2 at 3.06, 2 at 3.21 and 2 at 3.56 Å) and 1 In at 3.38 Å", "In3": "6 Br (2 at 3.04, 2 at 3.18 and 2 at 3.41 Å) and 1 In at 3.55 Å", "Br1": "5 In (2 at 3.04, 1 at 3.23 and 2 at 3.56 Å) and 1 Na at 3.16 Å", "Br2": "1 Na at 2.86 Å and 5 In at 3.06 to 3.59 Å"}, "lowest_mixture_of_other_formulas": [{"formula": "InBr", "space_group": "Cmcm", "share_of_atoms": 0.833, "formation_energy_eV_per_atom": -0.741, "structure_is_from": "the Materials Project"}, {"formula": "NaBr", "space_group": "Fm-3m", "share_of_atoms": 0.167, "formation_energy_eV_per_atom": -1.8, "structure_is_from": "the Materials Project"}], "energy_above_that_mixture_meV_per_atom": 50}, "notes_on_the_results": {"notes": ["The crystal's relaxation moved far from the starting structure.", "Through its 6 Br, Na shares edges with 12 In, and corners with 6 In. Through their 6 Br, In1 and In3 each share edges with 2 Na and 10 In, and corners with 2 Na and 4 In (In–Br–In 158 to 166°). Through its 6 Br, In2 shares edges with 3 Na and 9 In, and corners with 6 In (In–Br–In 158 to 166°).", "No moments survive from a start with parallel spins.", "The band gap is indirect, from the zone-boundary point k = (0.5, 0.5, −0.5) to Γ. The least direct gap lies at Γ. Here k is in the reciprocal axes of the conventional cell."], "on_the_method": {"known_error": "On compounds with a large volume per atom in our tests, it missed measured formation enthalpies by 0.06 eV per atom and volumes by 1.7% on average. Its competing phases and elements may have used any of our builds. Put on one zero, their energies agreed within 0.13 meV per atom in nine of ten, but about one magnetic run in fifty ended in another state."}}, "run_times": {"relaxation_and_ground_state": ["The learned potential PET-MAD, first guess at the structure, which DFT may not use (12 atoms): 9 s on 4 vCPUs (AMD EPYC).", "r²SCAN+rVV10 single point (12 atoms, 3×3×3 k-mesh, spin-polarised): 19 s on 4 vCPUs (AMD EPYC).", "r²SCAN+rVV10 relaxation, 3 runs (12 atoms): from 6 s (24 k-points, 6 steps) to 13 s (135 k-points, 2 steps) on 16 vCPUs (Intel Xeon), summing to 31 s.", "r²SCAN+rVV10 single point with band energies, 2 runs (12 atoms, 24 k-points): 10 s (bands at 30 k-points) and 14 s (bands at 75 k-points) on 16 vCPUs (Intel Xeon).", "Together these used 17 vCPU-minutes."]}}